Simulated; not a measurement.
{"material": "RuB₂ on β-Ga₂O₃(001)", "family": "contacts to zinc oxide and gallium oxide", "design": {"semiconductor": "beta-Ga2O3", "face": "(001)", "contact": "RuB2"}, "name": "RuB₂ on β-Ga₂O₃(001)", "semiconductor": "beta-Ga2O3", "semiconductor_face": "(001)", "contact": "RuB2", "contact_structure": "relaxed from COD 1510818", "contact_space_group": "Pmmn", "spin": "none, so any magnetic order is left out", "terminating_element": null, "segregated_element": null, "method": "Periodic cells of alternating semiconductor and contact, each with two interfaces and its own orientation of the contact, which takes the strain. The learned potential PET-MAD chose each cell's endings and arrangement. The DFT code then relaxed all but the semiconductor's middle in r²SCAN (PAW, 480 eV). A barrier joins r²SCAN's Fermi level to the bulk's HSE06 band edges through the electrostatic potential in that middle. It and the interface energy are means of the cell's two interfaces. The interface energy is against the bulk semiconductor and the strained contact, whose strain energy is the learned potential's, at the chemical potentials given, which are in the middle of any range that is left free, and against the pure element for any added atoms. That with no reservoir has each cell at the potentials that favour it least, of those that the two crystals allow. A relaxation has settled once its forces are under 0.12 eV/Å and the next step promises under 0.03 eV, or once they are under 0.35 eV/Å and two steps have gained under 0.03 eV.", "check_against_measurements": {"summary": "This method failed its comparison with measurements on such contacts. Against published electron barriers of 28 contacts on ZnO and β-Ga₂O₃, it was 0.57 eV off (root mean square), and 0.28 eV too low on average. The difference between two contacts was 0.75 eV off, which is worse than the 0.25 eV of predicting none, as it makes barriers vary with the metal far more than measured ones do. Compounds and interface energies are unchecked. That comparison came before the search was made to favour stoichiometric faces, and a rerun of most of its cases was still worse than predicting none. The calculated gaps of ZnO and β-Ga₂O₃ are only 2.50 and 4.19 eV, against a measured 3.35 (as quoted in Allen's thesis, University of Canterbury, 2008) and 4.88 (as quoted by Mock et al., Physical Review B 96, 245205, 2017), so hole barriers are probably too low. So these values are this method's, and aren't known to be a real contact's.", "properties": {}}, "notes": ["every interface is clean and at 0 K; the search lets the outer 3 to 4 Å of each crystal mix, which for a reactive metal can take up most or all of the contact, as that may be only 11 Å thick", "the search is short and can miss the lowest arrangement, and the barriers have no image lowering or band bending", "the k-mesh is shifted to leave out the zone's centre, so states at a band's very edge aren't sampled; a negative barrier means that the Fermi level lies in the band, and its size is rough", "in choosing the cells, any more or less O than a stoichiometric face has was priced at whichever end of the semiconductor's range of chemical potentials favours it least"], "caution": "Some of these results are doubtful; see the notes after them.", "electron_barrier_eV": 0.44, "hole_barrier_eV": 3.74, "hse06_band_gap_eV": 4.19, "interface_energy_J_per_m2": 1.17, "interface_energy_with_no_reservoir_J_per_m2": 1.2, "values_are": "means over the cells", "cells_without_a_result": 0, "barrier_standard_error_eV": 0.19, "barrier_standard_error_is": "from the 0.27 eV by which such a contact's cells usually scatter", "chemical_potentials_against_the_elements_eV": {"Ga": -2.61, "O": -1.74, "Ru": -0.47, "B": -0.23}, "cells": [{"contact_face": "(011)", "contact_strains_percent": [5.9, -0.4], "area_angstrom2": 74.5, "formula": "B64Ga64O96Ru32", "electron_barrier_eV": 0.62, "hole_barrier_eV": 3.57, "interface_energy_J_per_m2": 0.99, "k_mesh": [4, 2, 1], "largest_force_eV_per_angstrom": 0.083, "relaxation_settled": true, "thickest_mixed_layer_angstrom": 0.0, "contact_atoms": 96, "contact_atoms_over_3.6_angstrom_from_the_semiconductors": 56, "structure_from_the_learned_potential": {"lattice_angstrom": [[-6.077, 0.0, 0.0], [0.0, -12.256, 0.0], [-0.0, -5.551, 35.303]], "species": ["B", "B", "B", "B", "B", "B", "B", "B", "B", "B", "Ru", "Ru", "B", "B", "Ru", "Ru", "Ru", "Ru", "Ru", "Ru", "B", "B", "B", "B", "B", "B", "B", "B", "O", "O", "O", "O", "Ga", "Ga", "Ga", "Ga", "O", "O", "O", "O", "Ga", "Ga", "Ga", "Ga", "O", "O", "O", "O", "O", "O", "O", "O", "Ga", "Ga", "Ga", "Ga", "O", "O", "O", "O", "Ga", "Ga", "Ga", "Ga", "O", "O", "O", "O", "O", "O", "O", "O", "Ga", "Ga", "Ga", "Ga", "O", "O", "O", "O", "Ga", "Ga", "Ga", "Ga", "O", "O", "O", "O", "O", "O", "O", "O", "Ga", "Ga", "Ga", "Ga", "O", "O", "O", "O", "Ga", "Ga", "Ga", "Ga", "O", "O", "O", "O", "O", "O", "O", "O", "Ga", "Ga", "Ga", "Ga", "O", "O", "O", "O", "Ga", "Ga", "Ga", "Ga", "O", "O", "O", "O", "O", "O", "O", "O", "Ga", "Ga", "Ga", "Ga", "O", "O", "O", "O", "Ga", "Ga", "Ga", "Ga", "O", "O", "O", "O", "O", "O", "O", "O", "Ga", "Ga", "Ga", "Ga", "O", "O", "O", "O", "Ga", "Ga", "Ga", "Ga", "O", "O", "O", "O", "O", "O", "O", "O", "Ga", "Ga", "Ga", "Ga", "O", "O", "O", "O", "Ga", "Ga", "Ga", "Ga", "O", "O", "O", "O", "B", "B", "B", "B", "B", "B", "B", "B", "Ru", "Ru", "Ru", "Ru", "Ru", "Ru", "B", "B", "Ru", "Ru", "B", "B", "B", "B", "B", "B", "B", "B", "B", "B", "B", "B", "B", "B", "Ru", "Ru", "Ru", "Ru", "Ru", "Ru", "Ru", "Ru", "B", "B", "B", "B", "B", "B", "B", "B", "B", "B", "B", "B", "B", "B", "B", "B", "Ru", "Ru", "Ru", "Ru", "Ru", "Ru", "Ru", "Ru", "B", "B", "B", "B"], "cartesian_positions_angstrom": [[-4.559, -2.586, -14.917], [-1.521, -2.586, -14.917], [-1.52, -8.699, -14.912], [-4.558, -8.699, -14.912], [-3.037, -7.664, -14.404], [0.001, -7.664, -14.404], [-3.039, -1.54, -14.364], [-0.001, -1.54, -14.364], [-1.52, -10.118, -13.613], [-4.558, -10.118, -13.613], [-3.04, -5.58, -13.573], [-0.002, -5.58, -13.573], [-1.522, -4.091, -13.539], [-4.56, -4.091, -13.539], [-0.002, -11.688, -13.471], [-3.04, -11.688, -13.471], [-4.56, -2.03, -12.88], [-1.522, -2.03, -12.88], [-4.557, -8.092, -12.807], [-1.519, -8.092, -12.807], [0.0, -9.65, -12.78], [-3.038, -9.65, -12.78], [-3.041, -3.549, -12.781], [-0.003, -3.549, -12.781], [-4.557, -12.03, -11.971], [-1.519, -12.03, -11.971], [-3.044, -6.506, -11.742], [-6.082, -6.506, -11.742], [-4.558, -11.976, -10.645], [-1.52, -11.976, -10.645], [-3.041, -6.049, -10.506], [-6.079, -6.049, -10.506], [-3.037, -2.762, -10.377], [-6.075, -2.762, -10.377], [-1.52, -8.802, -10.306], [-4.558, -8.803, -10.306], [-3.039, -9.84, -9.886], [-6.078, -9.84, -9.886], [-4.557, -3.781, -9.876], [-1.518, -3.781, -9.876], [-6.078, -11.702, -9.407], [-3.04, -11.702, -9.407], [-1.522, -5.6, -9.313], [-4.56, -5.6, -9.312], [-3.038, -1.407, -8.953], [-0.001, -1.408, -8.953], [-1.522, -7.55, -8.832], [-4.56, -7.549, -8.832], [-1.52, -11.622, -8.105], [-4.558, -11.621, -8.105], [-0.002, -5.488, -8.039], [-3.04, -5.488, -8.039], [-4.559, -1.302, -7.48], [-1.52, -1.302, -7.48], [-6.078, -7.452, -7.423], [-3.04, -7.452, -7.423], [-1.52, -3.188, -7.143], [-4.558, -3.188, -7.143], [-0.001, -9.348, -7.122], [-3.039, -9.348, -7.122], [-1.52, -10.301, -6.767], [-4.558, -10.301, -6.767], [-0.001, -4.129, -6.757], [-3.039, -4.129, -6.757], [-4.559, -7.08, -6.276], [-3.039, -0.956, -6.307], [-1.521, -7.08, -6.276], [-0.001, -0.955, -6.307], [-4.558, -10.797, -5.025], [-3.039, -4.648, -5.024], [-1.52, -10.797, -5.024], [-0.0, -4.648, -5.024], [-4.557, -7.505, -4.484], [-3.038, -1.377, -4.484], [-1.519, -7.505, -4.484], [0.0, -1.377, -4.484], [-4.557, -2.371, -4.196], [-3.038, -8.498, -4.196], [-1.519, -2.371, -4.196], [0.0, -8.498, -4.196], [-4.557, -4.28, -3.866], [-3.038, -10.408, -3.866], [-1.519, -4.28, -3.866], [0.0, -10.408, -3.866], [-4.557, -6.171, -3.178], [-3.038, -0.043, -3.178], [-1.519, -6.171, -3.178], [0.0, -0.043, -3.178], [-4.557, -10.242, -2.462], [-3.038, -4.115, -2.462], [-1.519, -10.242, -2.462], [0.0, -4.115, -2.462], [-4.557, -12.133, -1.775], [-3.038, -6.005, -1.775], [-1.519, -12.133, -1.775], [0.0, -6.005, -1.775], [-4.557, -1.787, -1.445], [-3.038, -7.915, -1.445], [-1.519, -1.787, -1.445], [0.0, -7.915, -1.445], [-4.557, -8.908, -1.156], [-3.038, -2.78, -1.156], [-1.519, -8.908, -1.156], [0.0, -2.78, -1.156], [-4.557, -5.652, -0.616], [-3.038, -11.78, -0.616], [-1.519, -5.652, -0.616], [0.0, -11.78, -0.616], [-4.557, -9.376, 0.616], [-3.038, -3.248, 0.616], [-1.519, -9.376, 0.616], [0.0, -3.248, 0.616], [-4.557, -6.119, 1.156], [-3.038, -12.247, 1.156], [-1.519, -6.119, 1.156], [0.0, -12.247, 1.156], [-4.557, -0.985, 1.445], [-3.038, -7.113, 1.445], [-1.519, -0.985, 1.445], [0.0, -7.113, 1.445], [-4.557, -2.894, 1.775], [-3.038, -9.022, 1.775], [-1.519, -2.894, 1.775], [0.0, -9.022, 1.775], [-4.557, -4.785, 2.462], [-3.038, -10.913, 2.462], [-1.519, -4.785, 2.462], [0.0, -10.913, 2.462], [-4.557, -8.857, 3.178], [-3.038, -2.729, 3.178], [-1.519, -8.857, 3.178], [0.0, -2.729, 3.178], [-4.557, -10.747, 3.866], [-3.038, -4.619, 3.866], [-1.519, -10.747, 3.866], [0.0, -4.619, 3.866], [-4.557, -0.401, 4.196], [-3.038, -6.529, 4.196], [-1.519, -0.401, 4.196], [0.0, -6.529, 4.196], [-4.557, -7.522, 4.484], [-3.038, -1.394, 4.484], [-1.519, -7.522, 4.484], [0.0, -1.394, 4.484], [-4.557, -4.251, 5.025], [-3.038, -10.358, 5.025], [-1.519, -4.251, 5.025], [0.0, -10.358, 5.025], [-4.557, -7.944, 6.308], [-3.038, -1.82, 6.275], [-1.519, -7.944, 6.308], [0.0, -1.82, 6.275], [-4.556, -4.771, 6.757], [-1.517, -4.771, 6.757], [-6.074, -10.854, 6.768], [-3.036, -10.854, 6.768], [-4.555, -11.807, 7.121], [-1.517, -11.807, 7.122], [-6.075, -5.712, 7.142], [-3.036, -5.712, 7.142], [-4.557, -1.448, 7.422], [-1.519, -1.448, 7.422], [-6.076, -7.597, 7.48], [-3.038, -7.597, 7.48], [-4.556, -3.412, 8.038], [-1.519, -3.412, 8.038], [-3.037, -9.534, 8.105], [-6.075, -9.534, 8.105], [-3.038, -1.351, 8.831], [-6.076, -1.35, 8.831], [-1.519, -7.493, 8.953], [-4.555, -7.493, 8.953], [0.001, -3.301, 9.312], [-3.037, -3.301, 9.312], [-1.517, -9.454, 9.407], [-4.555, -9.454, 9.407], [-6.073, -5.119, 9.879], [-3.035, -5.12, 9.879], [-1.517, -11.315, 9.888], [-4.555, -11.315, 9.888], [-6.075, -0.097, 10.303], [-3.036, -0.097, 10.303], [-1.516, -6.138, 10.377], [-4.554, -6.138, 10.377], [-4.556, -2.847, 10.504], [-1.517, -2.848, 10.504], [-6.073, -9.179, 10.648], [-3.034, -9.179, 10.648], [-4.551, -2.414, 11.748], [-1.513, -2.414, 11.748], [-6.071, -9.135, 11.974], [-3.032, -9.135, 11.974], [-4.553, -5.344, 12.78], [-1.515, -5.344, 12.78], [-1.515, -11.508, 12.782], [-4.553, -11.508, 12.782], [-6.073, -0.808, 12.815], [-3.035, -0.808, 12.815], [-3.034, -6.866, 12.879], [-6.072, -6.866, 12.879], [-1.516, -9.471, 13.476], [-4.554, -9.471, 13.476], [-3.034, -4.811, 13.541], [-6.072, -4.811, 13.541], [-4.554, -3.324, 13.578], [-1.515, -3.324, 13.578], [-6.072, -11.038, 13.615], [-3.033, -11.038, 13.615], [-1.515, -7.363, 14.365], [-4.553, -7.363, 14.365], [-4.552, -1.238, 14.409], [-1.514, -1.238, 14.409], [-6.073, -0.201, 14.918], [-3.035, -0.201, 14.918], [-3.035, -6.317, 14.918], [-6.073, -6.317, 14.918], [-1.516, -8.758, 15.581], [-1.515, -2.629, 15.624], [-4.554, -8.758, 15.581], [-4.553, -2.629, 15.624], [0.003, -4.251, 15.882], [0.002, -10.377, 15.857], [-3.035, -4.251, 15.882], [-3.037, -10.377, 15.857], [-1.516, -6.764, 16.447], [-1.517, -0.638, 16.467], [-4.554, -6.764, 16.447], [-4.555, -0.638, 16.467], [-6.072, -8.372, 16.681], [-6.072, -2.246, 16.705], [-3.034, -8.372, 16.681], [-3.034, -2.246, 16.705], [-1.517, -4.693, 17.403], [-1.518, -10.803, 17.384], [-4.555, -4.693, 17.403], [-4.556, -10.803, 17.384], [-6.073, -3.649, 17.923], [-6.075, -9.76, 17.902], [-3.035, -3.649, 17.923], [-3.036, -9.76, 17.902], [-1.519, -6.081, 18.625], [-1.519, 0.05, 18.604], [-4.557, -6.081, 18.625], [-4.558, 0.05, 18.604], [-0.002, -1.558, 18.839], [-0.002, -7.689, 18.857], [-3.04, -1.558, 18.839], [-3.041, -7.689, 18.857], [-1.518, -4.077, 19.449], [-1.518, -10.202, 19.425], [-4.556, -4.077, 19.449], [-4.557, -10.202, 19.425], [-6.075, -5.695, 19.727], [-6.076, -11.821, 19.685], [-3.037, -5.695, 19.727], [-3.037, -11.821, 19.685]]}, "structure_relaxed_in_r2scan": {"lattice_angstrom": [[-6.077, 0.0, 0.0], [0.0, -12.256, 0.0], [0.003, -5.483, 35.222]], "species": ["B", "B", "B", "B", "B", "B", "B", "B", "B", "B", "Ru", "Ru", "B", "B", "Ru", "Ru", "Ru", "Ru", "Ru", "Ru", "B", "B", "B", "B", "B", "B", "B", "B", "O", "O", "O", "O", "Ga", "Ga", "Ga", "Ga", "O", "O", "O", "O", "Ga", "Ga", "Ga", "Ga", "O", "O", "O", "O", "O", "O", "O", "O", "Ga", "Ga", "Ga", "Ga", "O", "O", "O", "O", "Ga", "Ga", "Ga", "Ga", "O", "O", "O", "O", "O", "O", "O", "O", "Ga", "Ga", "Ga", "Ga", "O", "O", "O", "O", "Ga", "Ga", "Ga", "Ga", "O", "O", "O", "O", "O", "O", "O", "O", "Ga", "Ga", "Ga", "Ga", "O", "O", "O", "O", "Ga", "Ga", "Ga", "Ga", "O", "O", "O", "O", "O", "O", "O", "O", "Ga", "Ga", "Ga", "Ga", "O", "O", "O", "O", "Ga", "Ga", "Ga", "Ga", "O", "O", "O", "O", "O", "O", "O", "O", "Ga", "Ga", "Ga", "Ga", "O", "O", "O", "O", "Ga", "Ga", "Ga", "Ga", "O", "O", "O", "O", "O", "O", "O", "O", "Ga", "Ga", "Ga", "Ga", "O", "O", "O", "O", "Ga", "Ga", "Ga", "Ga", "O", "O", "O", "O", "O", "O", "O", "O", "Ga", "Ga", "Ga", "Ga", "O", "O", "O", "O", "Ga", "Ga", "Ga", "Ga", "O", "O", "O", "O", "B", "B", "B", "B", "B", "B", "B", "B", "Ru", "Ru", "Ru", "Ru", "Ru", "Ru", "B", "B", "Ru", "Ru", "B", "B", "B", "B", "B", "B", "B", "B", "B", "B", "B", "B", "B", "B", "Ru", "Ru", "Ru", "Ru", "Ru", "Ru", "Ru", "Ru", "B", "B", "B", "B", "B", "B", "B", "B", "B", "B", "B", "B", "B", "B", "B", "B", "Ru", "Ru", "Ru", "Ru", "Ru", "Ru", "Ru", "Ru", "B", "B", "B", "B"], "cartesian_positions_angstrom": [[-4.558, -2.621, -14.886], [-1.52, -2.621, -14.886], [-1.52, -8.744, -14.892], [-4.558, -8.744, -14.892], [-3.039, -7.7, -14.344], [-0.001, -7.701, -14.342], [-3.039, -1.597, -14.321], [-0.001, -1.597, -14.321], [-1.52, -10.24, -13.452], [-4.558, -10.24, -13.452], [-3.039, -5.617, -13.575], [-0.001, -5.618, -13.575], [-1.52, -4.168, -13.403], [-4.558, -4.168, -13.403], [-0.001, -11.752, -13.477], [-3.039, -11.752, -13.477], [-4.558, -2.042, -12.836], [-1.52, -2.042, -12.836], [-4.555, -8.136, -12.775], [-1.523, -8.136, -12.774], [-0.001, -9.662, -12.756], [-3.039, -9.665, -12.754], [-3.039, -3.547, -12.76], [-0.001, -3.547, -12.76], [-4.558, -12.164, -11.967], [-1.52, -12.164, -11.967], [-3.038, -6.553, -11.756], [-6.077, -6.552, -11.756], [-4.558, -11.953, -10.643], [-1.52, -11.953, -10.643], [-3.038, -6.052, -10.524], [-6.077, -6.053, -10.524], [-3.038, -2.738, -10.372], [-6.077, -2.738, -10.372], [-1.52, -8.791, -10.29], [-4.558, -8.791, -10.29], [-3.039, -9.819, -9.838], [-6.077, -9.819, -9.839], [-4.558, -3.767, -9.856], [-1.519, -3.768, -9.856], [-6.077, -11.682, -9.412], [-3.039, -11.683, -9.412], [-1.52, -5.59, -9.334], [-4.558, -5.59, -9.334], [-3.039, -1.388, -8.921], [-0.0, -1.388, -8.921], [-1.519, -7.532, -8.797], [-4.558, -7.532, -8.797], [-1.519, -11.604, -8.092], [-4.558, -11.604, -8.092], [-0.0, -5.472, -8.042], [-3.038, -5.472, -8.042], [-4.558, -1.282, -7.482], [-1.519, -1.282, -7.482], [-6.077, -7.424, -7.423], [-3.038, -7.424, -7.423], [-1.519, -3.165, -7.104], [-4.558, -3.165, -7.104], [-0.0, -9.317, -7.068], [-3.038, -9.317, -7.068], [-1.519, -10.284, -6.769], [-4.558, -10.284, -6.769], [-0.0, -4.119, -6.765], [-3.038, -4.119, -6.765], [-4.558, -7.053, -6.256], [-3.038, -0.942, -6.29], [-1.519, -7.053, -6.256], [-0.0, -0.942, -6.29], [-4.558, -10.779, -5.014], [-3.038, -4.628, -5.016], [-1.519, -10.779, -5.014], [-0.0, -4.628, -5.016], [-4.557, -7.505, -4.484], [-3.038, -1.377, -4.484], [-1.519, -7.505, -4.484], [0.0, -1.377, -4.484], [-4.557, -2.371, -4.196], [-3.038, -8.498, -4.196], [-1.519, -2.371, -4.196], [0.0, -8.498, -4.196], [-4.557, -4.28, -3.866], [-3.038, -10.408, -3.866], [-1.519, -4.28, -3.866], [0.0, -10.408, -3.866], [-4.557, -6.171, -3.178], [-3.038, -0.043, -3.178], [-1.519, -6.171, -3.178], [0.0, -0.043, -3.178], [-4.557, -10.242, -2.462], [-3.038, -4.115, -2.462], [-1.519, -10.242, -2.462], [0.0, -4.115, -2.462], [-4.557, -12.133, -1.775], [-3.038, -6.005, -1.775], [-1.519, -12.133, -1.775], [0.0, -6.005, -1.775], [-4.557, -1.787, -1.445], [-3.038, -7.915, -1.445], [-1.519, -1.787, -1.445], [0.0, -7.915, -1.445], [-4.557, -8.908, -1.156], [-3.038, -2.78, -1.156], [-1.519, -8.908, -1.156], [0.0, -2.78, -1.156], [-4.557, -5.652, -0.616], [-3.038, -11.78, -0.616], [-1.519, -5.652, -0.616], [0.0, -11.78, -0.616], [-4.557, -9.376, 0.616], [-3.038, -3.248, 0.616], [-1.519, -9.376, 0.616], [0.0, -3.248, 0.616], [-4.557, -6.119, 1.156], [-3.038, -12.247, 1.156], [-1.519, -6.119, 1.156], [0.0, -12.247, 1.156], [-4.557, -0.985, 1.445], [-3.038, -7.113, 1.445], [-1.519, -0.985, 1.445], [0.0, -7.113, 1.445], [-4.557, -2.894, 1.775], [-3.038, -9.022, 1.775], [-1.519, -2.894, 1.775], [0.0, -9.022, 1.775], [-4.557, -4.785, 2.462], [-3.038, -10.913, 2.462], [-1.519, -4.785, 2.462], [0.0, -10.913, 2.462], [-4.557, -8.857, 3.178], [-3.038, -2.729, 3.178], [-1.519, -8.857, 3.178], [0.0, -2.729, 3.178], [-4.557, -10.747, 3.866], [-3.038, -4.619, 3.866], [-1.519, -10.747, 3.866], [0.0, -4.619, 3.866], [-4.557, -0.401, 4.196], [-3.038, -6.529, 4.196], [-1.519, -0.401, 4.196], [0.0, -6.529, 4.196], [-4.557, -7.522, 4.484], [-3.038, -1.394, 4.484], [-1.519, -7.522, 4.484], [0.0, -1.394, 4.484], [-4.557, -4.274, 5.017], [-3.038, -10.379, 5.015], [-1.519, -4.274, 5.017], [0.0, -10.379, 5.015], [-4.557, -7.96, 6.29], [-3.038, -1.849, 6.256], [-1.519, -7.96, 6.29], [0.0, -1.849, 6.256], [-4.557, -4.787, 6.765], [-1.519, -4.787, 6.765], [-6.076, -10.877, 6.769], [-3.038, -10.877, 6.769], [-4.557, -11.843, 7.069], [-1.519, -11.843, 7.069], [-6.076, -5.741, 7.105], [-3.038, -5.741, 7.105], [-4.557, -1.481, 7.425], [-1.519, -1.481, 7.425], [-6.076, -7.624, 7.484], [-3.038, -7.624, 7.484], [-4.557, -3.434, 8.043], [-1.519, -3.434, 8.043], [-3.038, -9.558, 8.094], [-6.076, -9.558, 8.094], [-3.038, -1.375, 8.799], [-6.076, -1.375, 8.799], [-1.519, -7.519, 8.924], [-4.556, -7.519, 8.924], [0.0, -3.318, 9.335], [-3.038, -3.318, 9.335], [-1.518, -9.481, 9.415], [-4.556, -9.481, 9.415], [-6.076, -5.14, 9.859], [-3.038, -5.14, 9.858], [-1.518, -11.345, 9.843], [-4.556, -11.345, 9.843], [-6.075, -0.118, 10.294], [-3.037, -0.118, 10.294], [-1.519, -6.169, 10.374], [-4.557, -6.169, 10.374], [-4.557, -2.857, 10.526], [-1.519, -2.857, 10.526], [-6.075, -9.212, 10.647], [-3.037, -9.212, 10.647], [-4.557, -2.363, 11.76], [-1.519, -2.363, 11.76], [-6.075, -9.008, 11.972], [-3.036, -9.008, 11.972], [-4.555, -5.37, 12.763], [-1.517, -5.37, 12.763], [-1.517, -11.51, 12.76], [-4.555, -11.509, 12.759], [-6.073, -0.78, 12.779], [-3.038, -0.78, 12.779], [-3.036, -6.875, 12.842], [-6.074, -6.875, 12.842], [-1.517, -9.422, 13.482], [-4.555, -9.422, 13.482], [-3.036, -4.75, 13.407], [-6.074, -4.75, 13.407], [-4.555, -3.3, 13.579], [-1.517, -3.3, 13.579], [-6.074, -10.933, 13.457], [-3.036, -10.933, 13.457], [-1.517, -7.321, 14.327], [-4.555, -7.321, 14.327], [-4.555, -1.218, 14.348], [-1.517, -1.217, 14.347], [-6.074, -0.175, 14.897], [-3.036, -0.176, 14.897], [-3.036, -6.298, 14.892], [-6.074, -6.298, 14.892], [-1.517, -8.74, 15.572], [-1.517, -2.607, 15.596], [-4.555, -8.74, 15.572], [-4.555, -2.608, 15.596], [0.002, -4.212, 15.843], [0.002, -10.347, 15.816], [-3.036, -4.212, 15.843], [-3.036, -10.347, 15.816], [-1.517, -6.743, 16.423], [-1.517, -0.597, 16.43], [-4.555, -6.743, 16.423], [-4.555, -0.598, 16.43], [-6.074, -8.326, 16.64], [-6.074, -2.195, 16.653], [-3.036, -8.326, 16.64], [-3.036, -2.195, 16.653], [-1.517, -4.671, 17.353], [-1.517, -10.769, 17.336], [-4.555, -4.67, 17.353], [-4.555, -10.769, 17.336], [-6.074, -3.634, 17.891], [-6.074, -9.732, 17.874], [-3.036, -3.634, 17.891], [-3.036, -9.732, 17.874], [-1.517, -6.077, 18.587], [-1.517, 0.048, 18.574], [-4.555, -6.077, 18.587], [-4.555, 0.048, 18.574], [0.002, -1.549, 18.797], [0.002, -7.659, 18.805], [-3.036, -1.549, 18.797], [-3.036, -7.659, 18.805], [-1.517, -4.055, 19.411], [-1.517, -10.19, 19.384], [-4.555, -4.055, 19.411], [-4.555, -10.19, 19.384], [-6.074, -5.662, 19.655], [-6.074, -11.795, 19.63], [-3.036, -5.662, 19.655], [-3.036, -11.794, 19.63]]}}, {"contact_face": "(011)", "contact_strains_percent": [5.9, -0.4], "area_angstrom2": 74.5, "formula": "B62Ga64O96Ru32", "electron_barrier_eV": 0.27, "hole_barrier_eV": 3.92, "interface_energy_J_per_m2": 1.35, "k_mesh": [4, 2, 1], "largest_force_eV_per_angstrom": 0.119, "relaxation_settled": true, "thickest_mixed_layer_angstrom": 0.0, "contact_atoms": 94, "contact_atoms_over_3.6_angstrom_from_the_semiconductors": 52, "structure_from_the_learned_potential": {"lattice_angstrom": [[-6.077, 0.0, 0.0], [0.0, -12.256, 0.0], [0.007, -4.179, 34.8]], "species": ["B", "B", "B", "B", "B", "B", "B", "B", "B", "B", "Ru", "Ru", "Ru", "Ru", "B", "B", "Ru", "Ru", "Ru", "Ru", "B", "B", "B", "B", "B", "B", "B", "Ga", "O", "O", "O", "O", "Ga", "O", "O", "Ga", "Ga", "O", "O", "Ga", "Ga", "Ga", "Ga", "O", "O", "O", "O", "O", "O", "O", "O", "Ga", "Ga", "Ga", "Ga", "O", "O", "O", "O", "Ga", "Ga", "Ga", "Ga", "O", "O", "O", "O", "O", "O", "O", "O", "Ga", "Ga", "Ga", "Ga", "O", "O", "O", "O", "Ga", "Ga", "Ga", "Ga", "O", "O", "O", "O", "O", "O", "O", "O", "Ga", "Ga", "Ga", "Ga", "O", "O", "O", "O", "Ga", "Ga", "Ga", "Ga", "O", "O", "O", "O", "O", "O", "O", "O", "Ga", "Ga", "Ga", "Ga", "O", "O", "O", "O", "Ga", "Ga", "Ga", "Ga", "O", "O", "O", "O", "O", "O", "O", "O", "Ga", "Ga", "Ga", "Ga", "O", "O", "O", "O", "Ga", "Ga", "Ga", "Ga", "O", "O", "O", "O", "O", "O", "O", "O", "Ga", "Ga", "Ga", "Ga", "O", "O", "O", "O", "Ga", "Ga", "Ga", "Ga", "O", "O", "O", "O", "O", "O", "O", "O", "Ga", "Ga", "Ga", "Ga", "O", "O", "Ga", "Ga", "O", "O", "Ga", "O", "O", "O", "O", "Ga", "B", "B", "B", "B", "B", "B", "B", "Ru", "Ru", "Ru", "Ru", "B", "B", "Ru", "Ru", "Ru", "Ru", "B", "B", "B", "B", "B", "B", "B", "B", "B", "B", "B", "B", "B", "B", "Ru", "Ru", "Ru", "Ru", "Ru", "Ru", "Ru", "Ru", "B", "B", "B", "B", "B", "B", "B", "B", "B", "B", "B", "B", "B", "B", "B", "B", "Ru", "Ru", "Ru", "Ru", "Ru", "Ru", "Ru", "Ru", "B", "B", "B", "B"], "cartesian_positions_angstrom": [[-3.036, -7.568, -14.678], [-6.083, -7.567, -14.677], [-3.047, -1.424, -14.632], [-6.071, -1.424, -14.631], [-1.518, -2.474, -14.15], [-1.518, -8.608, -14.161], [-4.557, -8.605, -14.16], [-4.557, -2.512, -14.093], [-3.069, -6.199, -13.509], [-6.059, -6.196, -13.508], [-4.558, -4.621, -13.336], [-1.519, -4.571, -13.265], [-1.515, -10.706, -13.253], [-4.555, -10.707, -13.229], [-3.036, -0.061, -13.21], [-6.077, -12.316, -13.209], [-3.034, -8.267, -12.712], [-6.081, -8.267, -12.711], [-3.001, -2.098, -12.609], [-0.04, -2.098, -12.608], [-4.559, -0.442, -12.014], [-1.52, -0.394, -12.009], [-3.074, -5.455, -11.972], [-6.034, -5.444, -11.971], [-6.048, -10.268, -11.719], [-3.068, -10.265, -11.718], [-1.519, -3.491, -11.515], [-4.559, -8.132, -10.69], [-3.078, -5.755, -10.64], [-6.034, -5.753, -10.64], [-4.558, -0.188, -10.612], [-1.521, -0.212, -10.612], [-1.517, -8.528, -10.612], [-0.06, -10.198, -10.345], [-2.98, -10.195, -10.344], [-3.175, -2.589, -10.214], [-5.939, -2.589, -10.213], [-1.52, -3.755, -10.057], [-4.557, -3.658, -9.586], [-3.034, -11.898, -9.456], [-0.009, -11.899, -9.456], [-1.519, -5.626, -9.414], [-4.558, -5.494, -9.332], [-1.52, -7.553, -8.963], [-4.557, -7.464, -8.939], [-3.036, -1.47, -8.726], [-0.005, -1.47, -8.727], [-4.559, -11.637, -8.16], [-1.52, -11.633, -8.151], [-0.035, -5.494, -8.072], [-3.004, -5.494, -8.073], [-0.001, -7.451, -7.467], [-3.039, -7.451, -7.467], [-1.52, -1.285, -7.382], [-4.558, -1.293, -7.372], [-3.042, -9.359, -7.312], [-6.074, -9.358, -7.312], [-1.52, -3.203, -7.147], [-4.558, -3.18, -6.985], [-4.558, -10.298, -6.842], [-1.52, -10.287, -6.837], [-3.033, -4.154, -6.749], [-0.007, -4.153, -6.749], [-4.558, -7.126, -6.316], [-3.034, -0.877, -6.247], [-1.52, -7.147, -6.316], [-0.006, -0.877, -6.248], [-4.558, -10.73, -5.073], [-3.031, -4.688, -5.021], [-1.52, -10.727, -5.071], [-0.008, -4.688, -5.021], [-4.557, -7.505, -4.484], [-3.038, -1.377, -4.484], [-1.519, -7.505, -4.484], [0.0, -1.377, -4.484], [-4.557, -2.371, -4.196], [-3.038, -8.498, -4.196], [-1.519, -2.371, -4.196], [0.0, -8.498, -4.196], [-4.557, -4.28, -3.866], [-3.038, -10.408, -3.866], [-1.519, -4.28, -3.866], [0.0, -10.408, -3.866], [-4.557, -6.171, -3.178], [-3.038, -0.043, -3.178], [-1.519, -6.171, -3.178], [0.0, -0.043, -3.178], [-4.557, -10.242, -2.462], [-3.038, -4.115, -2.462], [-1.519, -10.242, -2.462], [0.0, -4.115, -2.462], [-4.557, -12.133, -1.775], [-3.038, -6.005, -1.775], [-1.519, -12.133, -1.775], [0.0, -6.005, -1.775], [-4.557, -1.787, -1.445], [-3.038, -7.915, -1.445], [-1.519, -1.787, -1.445], [0.0, -7.915, -1.445], [-4.557, -8.908, -1.156], [-3.038, -2.78, -1.156], [-1.519, -8.908, -1.156], [0.0, -2.78, -1.156], [-4.557, -5.652, -0.616], [-3.038, -11.78, -0.616], [-1.519, -5.652, -0.616], [0.0, -11.78, -0.616], [-4.557, -9.376, 0.616], [-3.038, -3.248, 0.616], [-1.519, -9.376, 0.616], [0.0, -3.248, 0.616], [-4.557, -6.119, 1.156], [-3.038, -12.247, 1.156], [-1.519, -6.119, 1.156], [0.0, -12.247, 1.156], [-4.557, -0.985, 1.445], [-3.038, -7.113, 1.445], [-1.519, -0.985, 1.445], [0.0, -7.113, 1.445], [-4.557, -2.894, 1.775], [-3.038, -9.022, 1.775], [-1.519, -2.894, 1.775], [0.0, -9.022, 1.775], [-4.557, -4.785, 2.462], [-3.038, -10.913, 2.462], [-1.519, -4.785, 2.462], [0.0, -10.913, 2.462], [-4.557, -8.857, 3.178], [-3.038, -2.729, 3.178], [-1.519, -8.857, 3.178], [0.0, -2.729, 3.178], [-4.557, -10.747, 3.866], [-3.038, -4.619, 3.866], [-1.519, -10.747, 3.866], [0.0, -4.619, 3.866], [-4.557, -0.401, 4.196], [-3.038, -6.529, 4.196], [-1.519, -0.401, 4.196], [0.0, -6.529, 4.196], [-4.557, -7.522, 4.484], [-3.038, -1.394, 4.484], [-1.519, -7.522, 4.484], [0.0, -1.394, 4.484], [-4.55, -4.212, 5.022], [-3.038, -10.428, 5.071], [-1.526, -4.212, 5.022], [0.0, -10.425, 5.074], [-4.553, -8.022, 6.248], [-3.038, -1.754, 6.316], [-1.524, -8.021, 6.248], [0.001, -1.774, 6.317], [-4.549, -4.746, 6.749], [-1.524, -4.746, 6.749], [-3.037, -10.868, 6.837], [0.002, -10.858, 6.842], [-6.075, -5.719, 6.986], [-3.036, -5.698, 7.144], [-1.515, -11.797, 7.31], [-4.559, -11.797, 7.31], [-0.0, -7.607, 7.373], [-3.038, -7.615, 7.381], [-4.556, -1.448, 7.468], [-1.519, -1.448, 7.467], [-4.52, -3.407, 8.072], [-1.554, -3.407, 8.072], [-3.038, -9.521, 8.15], [-0.0, -9.517, 8.16], [-1.523, -7.428, 8.727], [-4.553, -7.429, 8.728], [-6.074, -1.441, 8.939], [-3.036, -1.344, 8.962], [-6.074, -3.411, 9.324], [-3.036, -3.268, 9.416], [-4.55, -9.255, 9.456], [-1.527, -9.255, 9.456], [-6.074, -5.244, 9.587], [-3.036, -5.145, 10.057], [-1.382, -6.308, 10.213], [-4.691, -6.308, 10.212], [-4.484, -10.956, 10.344], [-1.584, -10.955, 10.345], [-3.034, -0.347, 10.603], [-3.037, -8.682, 10.614], [0.001, -8.712, 10.613], [-4.597, -3.147, 10.638], [-1.472, -3.147, 10.638], [0.001, -0.807, 10.697], [-3.035, -5.41, 11.516], [-4.588, -10.896, 11.717], [-1.481, -10.894, 11.718], [-1.478, -3.45, 11.97], [-4.59, -3.447, 11.97], [-3.035, -8.509, 12.01], [-6.074, -8.466, 12.015], [-1.552, -6.804, 12.607], [-4.516, -6.805, 12.607], [-4.552, -0.638, 12.707], [-1.521, -0.638, 12.707], [-1.518, -8.839, 13.215], [-4.551, -8.839, 13.216], [-6.07, -10.448, 13.23], [-3.036, -4.328, 13.266], [-3.033, -10.45, 13.258], [0.002, -4.28, 13.338], [-1.494, -2.709, 13.51], [-4.584, -2.709, 13.51], [-6.072, -6.384, 14.091], [-3.036, -0.292, 14.16], [0.002, -0.294, 14.158], [-3.035, -6.42, 14.147], [-1.507, -7.473, 14.628], [-4.561, -7.472, 14.629], [-1.521, -1.333, 14.674], [-4.551, -1.333, 14.673], [-3.036, -5.016, 15.358], [-3.035, -11.112, 15.327], [-6.073, -5.017, 15.358], [-6.073, -11.113, 15.323], [-4.556, -9.507, 15.58], [-4.548, -3.412, 15.632], [-1.511, -9.508, 15.577], [-1.519, -3.41, 15.631], [-3.037, -7.006, 16.208], [-3.037, -0.865, 16.228], [-6.075, -7.008, 16.192], [-6.075, -0.865, 16.227], [-4.552, -5.403, 16.452], [-4.554, -11.514, 16.422], [-1.516, -5.402, 16.444], [-1.515, -11.514, 16.42], [-3.031, -9.08, 17.118], [-3.033, -2.962, 17.174], [-6.073, -9.078, 17.117], [-6.07, -2.962, 17.168], [-4.552, -10.116, 17.631], [-4.549, -3.999, 17.683], [-1.513, -10.116, 17.626], [-1.514, -3.998, 17.682], [-3.032, -7.677, 18.355], [-3.034, -1.565, 18.38], [-6.073, -7.675, 18.348], [-6.072, -1.566, 18.378], [-4.553, 0.041, 18.573], [-4.551, -6.07, 18.608], [-1.514, 0.041, 18.571], [-1.513, -6.072, 18.592], [-3.029, -9.669, 19.171], [-3.035, -3.572, 19.224], [-6.075, -9.667, 19.171], [-6.068, -3.572, 19.221], [-4.552, -8.06, 19.44], [-4.551, -1.968, 19.477], [-1.513, -8.063, 19.444], [-1.512, -1.969, 19.474]]}, "structure_relaxed_in_r2scan": {"lattice_angstrom": [[-6.077, 0.0, 0.0], [0.0, -12.256, 0.0], [0.0, -4.169, 34.776]], "species": ["B", "B", "B", "B", "B", "B", "B", "B", "B", "B", "Ru", "Ru", "Ru", "Ru", "B", "B", "Ru", "Ru", "Ru", "Ru", "B", "B", "B", "B", "B", "B", "B", "Ga", "O", "O", "O", "O", "Ga", "O", "O", "Ga", "Ga", "O", "O", "Ga", "Ga", "Ga", "Ga", "O", "O", "O", "O", "O", "O", "O", "O", "Ga", "Ga", "Ga", "Ga", "O", "O", "O", "O", "Ga", "Ga", "Ga", "Ga", "O", "O", "O", "O", "O", "O", "O", "O", "Ga", "Ga", "Ga", "Ga", "O", "O", "O", "O", "Ga", "Ga", "Ga", "Ga", "O", "O", "O", "O", "O", "O", "O", "O", "Ga", "Ga", "Ga", "Ga", "O", "O", "O", "O", "Ga", "Ga", "Ga", "Ga", "O", "O", "O", "O", "O", "O", "O", "O", "Ga", "Ga", "Ga", "Ga", "O", "O", "O", "O", "Ga", "Ga", "Ga", "Ga", "O", "O", "O", "O", "O", "O", "O", "O", "Ga", "Ga", "Ga", "Ga", "O", "O", "O", "O", "Ga", "Ga", "Ga", "Ga", "O", "O", "O", "O", "O", "O", "O", "O", "Ga", "Ga", "Ga", "Ga", "O", "O", "O", "O", "Ga", "Ga", "Ga", "Ga", "O", "O", "O", "O", "O", "O", "O", "O", "Ga", "Ga", "Ga", "Ga", "O", "O", "Ga", "Ga", "O", "O", "Ga", "O", "O", "O", "O", "Ga", "B", "B", "B", "B", "B", "B", "B", "Ru", "Ru", "Ru", "Ru", "B", "B", "Ru", "Ru", "Ru", "Ru", "B", "B", "B", "B", "B", "B", "B", "B", "B", "B", "B", "B", "B", "B", "Ru", "Ru", "Ru", "Ru", "Ru", "Ru", "Ru", "Ru", "B", "B", "B", "B", "B", "B", "B", "B", "B", "B", "B", "B", "B", "B", "B", "B", "Ru", "Ru", "Ru", "Ru", "Ru", "Ru", "Ru", "Ru", "B", "B", "B", "B"], "cartesian_positions_angstrom": [[-3.03, -7.584, -14.661], [-6.084, -7.584, -14.66], [-3.05, -1.436, -14.637], [-6.065, -1.436, -14.635], [-1.519, -2.505, -14.16], [-1.521, -8.655, -14.163], [-4.556, -8.652, -14.163], [-4.558, -2.532, -14.107], [-3.062, -6.232, -13.457], [-6.055, -6.233, -13.453], [-4.559, -4.653, -13.31], [-1.518, -4.61, -13.26], [-1.528, -10.74, -13.262], [-4.549, -10.734, -13.259], [-3.044, -0.07, -13.107], [-6.07, -12.315, -13.103], [-3.041, -8.401, -12.71], [-6.074, -8.401, -12.713], [-2.977, -2.161, -12.622], [-0.062, -2.158, -12.622], [-4.558, -0.512, -12.026], [-1.518, -0.442, -12.006], [-3.082, -5.318, -11.956], [-6.033, -5.317, -11.954], [-6.051, -10.191, -11.636], [-3.062, -10.191, -11.634], [-1.519, -3.478, -11.502], [-4.558, -8.117, -10.723], [-3.07, -5.694, -10.624], [-6.045, -5.694, -10.622], [-4.557, -0.316, -10.593], [-1.519, -0.276, -10.599], [-1.519, -8.232, -10.71], [0.002, -10.28, -10.286], [-3.039, -10.278, -10.284], [-3.178, -2.576, -10.217], [-5.937, -2.576, -10.217], [-1.519, -3.71, -10.002], [-4.558, -3.622, -9.533], [-3.034, -11.937, -9.474], [-0.004, -11.938, -9.474], [-1.52, -5.554, -9.386], [-4.557, -5.472, -9.356], [-1.518, -7.481, -8.929], [-4.558, -7.442, -8.914], [-3.034, -1.482, -8.69], [-0.005, -1.483, -8.689], [-4.557, -11.66, -8.13], [-1.519, -11.647, -8.127], [-0.026, -5.464, -8.048], [-3.012, -5.463, -8.048], [0.003, -7.428, -7.479], [-3.041, -7.429, -7.48], [-1.519, -1.266, -7.38], [-4.557, -1.274, -7.366], [-3.042, -9.335, -7.248], [-6.073, -9.335, -7.249], [-1.519, -3.181, -7.071], [-4.558, -3.15, -6.911], [-4.557, -10.299, -6.854], [-1.519, -10.288, -6.85], [-3.038, -4.138, -6.743], [-0.0, -4.138, -6.743], [-4.557, -7.107, -6.296], [-3.031, -0.864, -6.223], [-1.52, -7.126, -6.298], [-0.007, -0.865, -6.223], [-4.557, -10.714, -5.055], [-3.032, -4.672, -4.999], [-1.519, -10.711, -5.054], [-0.006, -4.672, -4.999], [-4.557, -7.505, -4.484], [-3.038, -1.377, -4.484], [-1.519, -7.505, -4.484], [0.0, -1.377, -4.484], [-4.557, -2.371, -4.196], [-3.038, -8.498, -4.196], [-1.519, -2.371, -4.196], [0.0, -8.498, -4.196], [-4.557, -4.28, -3.866], [-3.038, -10.408, -3.866], [-1.519, -4.28, -3.866], [0.0, -10.408, -3.866], [-4.557, -6.171, -3.178], [-3.038, -0.043, -3.178], [-1.519, -6.171, -3.178], [0.0, -0.043, -3.178], [-4.557, -10.242, -2.462], [-3.038, -4.115, -2.462], [-1.519, -10.242, -2.462], [0.0, -4.115, -2.462], [-4.557, -12.133, -1.775], [-3.038, -6.005, -1.775], [-1.519, -12.133, -1.775], [0.0, -6.005, -1.775], [-4.557, -1.787, -1.445], [-3.038, -7.915, -1.445], [-1.519, -1.787, -1.445], [0.0, -7.915, -1.445], [-4.557, -8.908, -1.156], [-3.038, -2.78, -1.156], [-1.519, -8.908, -1.156], [0.0, -2.78, -1.156], [-4.557, -5.652, -0.616], [-3.038, -11.78, -0.616], [-1.519, -5.652, -0.616], [0.0, -11.78, -0.616], [-4.557, -9.376, 0.616], [-3.038, -3.248, 0.616], [-1.519, -9.376, 0.616], [0.0, -3.248, 0.616], [-4.557, -6.119, 1.156], [-3.038, -12.247, 1.156], [-1.519, -6.119, 1.156], [0.0, -12.247, 1.156], [-4.557, -0.985, 1.445], [-3.038, -7.113, 1.445], [-1.519, -0.985, 1.445], [0.0, -7.113, 1.445], [-4.557, -2.894, 1.775], [-3.038, -9.022, 1.775], [-1.519, -2.894, 1.775], [0.0, -9.022, 1.775], [-4.557, -4.785, 2.462], [-3.038, -10.913, 2.462], [-1.519, -4.785, 2.462], [0.0, -10.913, 2.462], [-4.557, -8.857, 3.178], [-3.038, -2.729, 3.178], [-1.519, -8.857, 3.178], [0.0, -2.729, 3.178], [-4.557, -10.747, 3.866], [-3.038, -4.619, 3.866], [-1.519, -10.747, 3.866], [0.0, -4.619, 3.866], [-4.557, -0.401, 4.196], [-3.038, -6.529, 4.196], [-1.519, -0.401, 4.196], [0.0, -6.529, 4.196], [-4.557, -7.522, 4.484], [-3.038, -1.394, 4.484], [-1.519, -7.522, 4.484], [0.0, -1.394, 4.484], [-4.551, -4.228, 4.997], [-3.038, -10.446, 5.055], [-1.525, -4.228, 4.997], [0.0, -10.443, 5.056], [-4.552, -8.036, 6.222], [-3.038, -1.776, 6.297], [-1.525, -8.036, 6.222], [-0.0, -1.797, 6.294], [-4.557, -4.765, 6.739], [-1.519, -4.765, 6.739], [-3.038, -10.868, 6.852], [0.0, -10.859, 6.855], [-6.076, -5.754, 6.903], [-3.038, -5.722, 7.068], [-1.516, -11.825, 7.246], [-4.56, -11.825, 7.246], [0.0, -7.628, 7.368], [-3.038, -7.636, 7.378], [-4.56, -1.475, 7.478], [-1.516, -1.475, 7.478], [-4.53, -3.441, 8.044], [-1.546, -3.441, 8.044], [-3.039, -9.506, 8.126], [0.001, -9.497, 8.128], [-1.527, -7.423, 8.692], [-4.549, -7.423, 8.692], [-6.075, -1.457, 8.915], [-3.038, -1.417, 8.93], [-6.076, -3.429, 9.355], [-3.038, -3.347, 9.384], [-4.554, -9.223, 9.477], [-1.522, -9.224, 9.476], [-6.076, -5.278, 9.536], [-3.038, -5.19, 10.003], [-1.378, -6.325, 10.217], [-4.697, -6.326, 10.217], [-4.558, -10.883, 10.282], [-1.52, -10.884, 10.28], [-3.037, -0.666, 10.709], [-3.037, -8.623, 10.598], [-0.0, -8.588, 10.595], [-4.588, -3.211, 10.621], [-1.488, -3.211, 10.622], [0.0, -0.795, 10.725], [-3.038, -5.424, 11.503], [-4.582, -10.97, 11.632], [-1.495, -10.969, 11.632], [-1.475, -3.583, 11.954], [-4.601, -3.584, 11.952], [-3.038, -8.462, 12.005], [-6.075, -8.392, 12.027], [-1.58, -6.74, 12.622], [-4.495, -6.743, 12.621], [-4.559, -0.499, 12.712], [-1.516, -0.499, 12.71], [-1.512, -8.83, 13.108], [-4.563, -8.84, 13.105], [-6.084, -10.422, 13.262], [-3.038, -4.291, 13.26], [-3.03, -10.416, 13.268], [0.002, -4.247, 13.309], [-1.495, -2.669, 13.456], [-4.577, -2.668, 13.452], [-6.075, -6.369, 14.106], [-3.036, -0.246, 14.164], [-0.001, -0.248, 14.165], [-3.038, -6.396, 14.158], [-1.506, -7.466, 14.636], [-4.569, -7.466, 14.634], [-1.527, -1.318, 14.662], [-4.549, -1.318, 14.661], [-3.038, -5.001, 15.365], [-3.037, -11.096, 15.341], [-6.075, -5.01, 15.358], [-6.076, -11.101, 15.342], [-4.557, -9.506, 15.558], [-4.549, -3.408, 15.604], [-1.518, -9.506, 15.563], [-1.525, -3.409, 15.607], [-3.038, -7.006, 16.208], [-3.043, -0.856, 16.238], [-6.075, -7.009, 16.203], [-6.071, -0.868, 16.232], [-4.559, -5.408, 16.43], [-4.557, -11.524, 16.408], [-1.516, -5.407, 16.428], [-1.518, -11.525, 16.409], [-3.038, -9.076, 17.106], [-3.038, -2.962, 17.151], [-6.076, -9.075, 17.106], [-6.074, -2.966, 17.151], [-4.558, -10.106, 17.625], [-4.557, -3.996, 17.67], [-1.519, -10.109, 17.625], [-1.518, -3.995, 17.67], [-3.04, -7.664, 18.348], [-3.038, -1.546, 18.367], [-6.074, -7.663, 18.345], [-6.076, -1.548, 18.369], [-4.562, 0.053, 18.544], [-4.558, -6.062, 18.572], [-1.514, 0.041, 18.539], [-1.519, -6.065, 18.567], [-3.032, -9.662, 19.168], [-3.038, -3.566, 19.212], [-6.083, -9.663, 19.172], [-6.076, -3.566, 19.218], [-4.558, -8.061, 19.418], [-4.556, -1.97, 19.434], [-1.518, -8.071, 19.41], [-1.52, -1.975, 19.436]]}}], "notes_on_the_results": {"notes": ["at electron barriers under 0.31 eV the Fermi level is inside r²SCAN's own conduction band, whose electrons may hold the barrier up", "the search could add or remove atoms at the chemical potentials given, as if from a reservoir, and the interface energy includes what that gained; had the two crystals been their only source, with pure elements left over, the same cells would give 1.20 J/m², or less if those elements reacted in turn", "the valence edge is the highest level on the k-mesh, without spin–orbit coupling, so the gap and the hole barrier may be a little over this method's converged values"]}, "run_times": ["structure search with the learned potential PET-MAD, 6 runs (133 to 265 atoms): 892 to 1,415 s each on 16 vCPUs (AMD EPYC, Intel Xeon).", "r²SCAN relaxation, 2 runs (254 to 256 atoms): 783 to 1,096 s each on 16 vCPUs (AMD EPYC, Intel Xeon).", "r²SCAN single point (256 atoms): 2,101 s on 16 vCPUs (Intel Xeon).", "r²SCAN single point (254 atoms): 205 s on 16 vCPUs (AMD EPYC)."]}